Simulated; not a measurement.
{"formula": "SrAg3O4", "space_group": "Pm-3n", "property": "electric field gradients and quadrupole couplings", "method": {"name": "r²SCAN", "program": "dft", "known_error": "In our tests on 74 crystals, 83 quadrupole couplings of various elements lay typically 10% from the measured ones, and within 25% four times in five, though small ones can be far off."}, "notes": ["The gradients are for atoms at rest. Vzz is the tensor's principal value of largest size. A coupling is the size of eQVzz/h, for the isotope's tabulated quadrupole moment Q (Stone, IAEA, INDC(NDS)-0833, 2021)."], "caution": "Some of these results are doubtful; see the notes after them.", "structure": {"cell": {"a": 6.059}, "sites": [["Ag", "6c", 0.25, 0, 0.5], ["Sr", "2a", 0, 0, 0], ["O", "8e", 0.25, 0.25, 0.25]], "relaxed_in": "r²SCAN", "starting_structure": "a calculated one, made by putting other elements into a structure from the Materials Project or the Crystallography Open Database and relaxing it with the learned potential PET-OMat"}, "values": {"sites": {"Ag": {"Vzz_1e21_V_per_m2": 10.8, "asymmetry": 0.0}, "Sr": {"Vzz_1e21_V_per_m2": 0.0}, "O": {"Vzz_1e21_V_per_m2": -12.9, "asymmetry": 0.0, "Vzz_axis": "along ⟨111⟩", "isotope": "17O", "quadrupole_coupling_size_MHz": 8.01, "highest_NQR_line_MHz": 2.4}}}, "ground_state": {"method": "r²SCAN", "program": "dft", "energy_above_hull_meV_per_atom": 0, "magnetic_order": "none"}, "notes_on_the_results": {"notes": ["Among the atoms of O, Vzz lies along 4 different directions.", "By Löwdin's projections, O's p orbital along the axis of Vzz holds 1.84 electrons, and the two across it 1.56 each on average. These counts move charge from anions to cations, so they compare only between sites with like neighbours, and to about 0.03 electron. In our tests such counts followed large changes of a gradient, but not always those of about 10%.", "At Ag, a coarser mesh of k-points may change the gradient by up to a quarter, or by 0.04 × 10²¹ V/m² where it is small.", "The remaining notes are on the crystal's structure and ground state.", "By the formula's charges, there are holes on its Ag or its anions, which r²SCAN may spread too far. So the real crystal may have moments or a gap, as most other salts with such holes do in our calculations."]}, "run_times": {"this_property": ["r²SCAN single point with electric field gradients, 2 runs (16 atoms): 12 s (500 k-points) and 18 s (864 k-points) on 4 vCPUs (Intel Xeon).", "r²SCAN single point (16 atoms, 500 k-points): 29 s on 4 vCPUs (Intel Xeon).", "Together these used 3.9 vCPU-minutes."]}}